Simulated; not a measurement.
{"formula": "Cs2Tl3F5", "space_group": "C2/m", "property": "effective masses", "method": {"name": "r²SCAN without spin–orbit coupling or phonons, as the bare bands' conductivity masses, averaged over each edge's carriers at 300 K", "program": "The DFT code and BoltzTraP2 26.3.1", "known_error": "In our tests against HSE06 with spin–orbit coupling, r²SCAN's mean masses were 8% off for the electrons of 12 semiconductors and 13% off for the holes of nine, which were mostly too light."}, "notes": ["A carrier's mass is the harmonic mean over directions.", "The distance to the next band is the least at one k-point, among the states within 0.1 eV of the edge.", "Spin–orbit coupling on its heavy atoms can change the masses markedly.", "Coordinates of k are in the reciprocal axes of the conventional cell.", "The remaining notes are on the crystal's structure and ground state.", "Without spin–orbit coupling, the gap in r²SCAN of a halide of Tl or Pb is typically about 10% too narrow.", "With spin–orbit coupling a gap in r²SCAN is usually too narrow, so it needn't be nearer the real one than the gap without."], "structure": {"cell": {"a": 14.29, "b": 4.01, "c": 10.268, "beta": 125.52}, "sites": [["Cs", "4i", 0.1738, 0, 0.7692], ["Tl", "2a", 0, 0, 0], ["Tl", "4i", 0.3877, 0, 0.6279], ["F", "2d", 0, 0.5, 0.5], ["F", "4i", 0.2005, 0, 0.302], ["F", "4i", 0.408, 0, 0.0897]], "relaxed_in": "r²SCAN", "starting_structure": "a calculated one from the Alexandria database"}, "values": {"electron_mass_mₑ": 0.62, "electron_masses_by_direction_mₑ": {"along b": 0.33, "at 2° from the normal to the ab plane": 0.9, "at 2° from a": 1.3}, "electron_density_of_states_mass_mₑ": 1.2, "effective_density_of_conduction_states_at_300_K_per_cm3": 3.5e+19, "conduction_bottom_at": "zone-boundary point k = (0.5, 0.5, 0)", "distance_to_the_next_conduction_band_eV": 0.47, "hole_mass_mₑ": 2.3, "hole_masses_by_direction_mₑ": {"along b": 1.6, "at 15° from the normal to the bc plane": 1.7, "at 15° from c": 12}, "hole_density_of_states_mass_mₑ": 4.6, "effective_density_of_valence_states_at_300_K_per_cm3": 2.5e+20, "valence_top_at": "zone-boundary point k = (0.5, 0.5, 0)", "distance_to_the_next_valence_band_eV": 0.21}, "ground_state": {"method": "r²SCAN", "program": "dft", "energy_above_hull_meV_per_atom": 45, "magnetic_order": "none"}, "run_times": {"this_property": ["r²SCAN single point with band energies (10 atoms, 48 k-points, bands at 69 k-points): 37 s on 4 vCPUs (Intel Xeon).", "r²SCAN single point with band energies, 4 runs (10 atoms, 48 k-points): from 9 s (bands at 268 k-points) to 15 s (bands at 278 k-points) on 16 vCPUs (Intel Xeon), summing to 47 s.", "BoltzTraP2, band interpolation and Boltzmann transport (10 atoms, 4 bands, 587 irreducible k-points): 6 s on 4 vCPUs (Intel Xeon).", "Together these used 15 vCPU-minutes."]}}